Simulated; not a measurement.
{"formula": "Ti4Mn3Co", "space_group": "P4/mmm", "property": "orbital make-up of the electronic states", "method": {"name": "r²SCAN, with Löwdin's projections of the states", "program": "our DFT code", "known_error": "In our tests on 61 crystals, our DFT code and VASP agreed within 0.05 eV on a centre and 1 point on a share nine times in ten, but another choice of orbitals often changes a share by 10 to 60% of itself, and typically moves a centre by 0.1 eV, or by 0.3 for an early metal's d and 0.7 for a metal's p."}, "notes": ["Our DFT code projects the states on free atoms' orbitals, made orthogonal by Löwdin's method, and our own script averages over energy, so counts and shares are approximate.", "A shell's centre is the mean energy of the middle 80% of its filled states, over all its element's atoms, and its marks are the means around their 10% and 90% points. Its count includes its share of the bonds, so a formally empty shell has one too.", "Energies are from the Fermi level, and states are counted down to −12 eV, or −17 for Ti 3d. A shell may have gaps between its marks, so its centre is a mean and needn't be a level. Weight in a distant band can pull a mark far out, and the centre too.", "Densities of states are of both spins, and are converged to about 5%, except beside narrow peaks and in dips. Those at the Fermi level are averaged over about 0.1 eV, so beside a steep edge they take in its tail.", "The rest of the states lies in shells that aren't named, such as most elements' outer s, or in no orbital, as between the atoms. Most metals' empty p shells aren't projected on, so their neighbours' counts and shares take in part of that weight.", "The remaining notes are on the crystal's structure and ground state.", "r²SCAN puts the magnetic metals Cr, Fe and Co too low in energy beside many of their compounds, so one that has been made can seem unstable, most of all where that element is among its competing phases.", "r²SCAN can give a metal moments that are too large, or that the real one lacks, and can choose the wrong order."], "structure": {"cell": {"a": 2.993, "c": 11.993}, "sites": [["Ti", "2g", 0, 0, 0.1345], ["Ti", "2g", 0, 0, 0.3752], ["Mn", "1c", 0.5, 0.5, 0], ["Mn", "2h", 0.5, 0.5, 0.2541], ["Co", "1d", 0.5, 0.5, 0.5]], "relaxed_in": "r²SCAN", "starting_structure": "a guess, made by putting other elements into a known structure and scaling its cell"}, "values": {"filled_shells": {"Ti 3d": {"electrons_per_atom": 3.0, "centre_eV": -1.88, "lower_mark_eV": -3.5, "upper_mark_eV": -0.5}, "Mn 3d": {"electrons_per_atom": 5.9, "centre_eV": -1.76, "lower_mark_eV": -3.1, "upper_mark_eV": -0.6}, "Co 3d": {"electrons_per_atom": 7.8, "centre_eV": -2.27, "lower_mark_eV": -3.5, "upper_mark_eV": -1.1}}, "states_at_the_fermi_level_per_eV_per_atom": 0.64, "mean_states_per_eV_per_atom_in_ranges_from_the_fermi_level": {"−1.5 to 0 eV": 1.35, "−0.3 to 0 eV": 0.75, "0 to 0.3 eV": 0.55, "0 to 1.5 eV": 0.81}, "shares_at_the_fermi_level_percent": {"Mn 3d": 47, "Ti 3d": 34, "Co 3d": 3, "the rest": 16}, "states_at_the_fermi_level_per_eV_per_atom_of_its_element": {"Ti 3d": 0.44, "Mn 3d": 0.81, "Co 3d": 0.17}}, "ground_state": {"method": "r²SCAN", "program": "our DFT code", "energy_above_hull_meV_per_atom": 4, "magnetic_order": "ferrimagnetic"}, "notes_on_the_results": {"notes": ["Within 1.5 eV of the Fermi level the density of states, per eV and atom and averaged over about 0.1 eV, is highest (2.15) at −1.30 eV. Within 1.5 eV of the Fermi level it is lowest (0.44) at +0.35 eV."]}, "run_times": {"this_property": ["Our DFT code, r²SCAN single point with density of states (8 atoms, 432 k-points, 2,904-point k-mesh for the density of states, spin-polarised): 24 s on 16 vCPUs (AMD EPYC)."]}}